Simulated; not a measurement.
{"material": "amorphous B₅₁Si₄₉ oxide", "family": "silicate glasses and oxynitrides", "design": {"base": "Si", "second": "B", "second_percent": 51, "third": null, "third_percent": 0, "fourth": null, "fourth_percent": 0, "nitrogen": 0}, "nominal_atomic_percent": {"B": 18.58, "O": 63.57, "Si": 17.85}, "method": "One cell of this glass, which learned potentials quenched from the melt and DFT then relaxed. One cell's values scatter about the glass's. Springs kept the hot anions from pairing. So fast a quench leaves more disorder than a real glass has, and the composition may really crystallise or unmix. VASP then calculated the cells in r²SCAN+rVV10 at one k-point, without spin. A cell counts as relaxed if no force is over 0.15 eV/Å. A learned potential proposes how the ions follow a strain or a field, and directions in which it slides are pinned. That can leave one cell's modulus a fifth too high. The moduli are Voigt's averages, an upper bound. Neighbours are counted within 1.32 times the cation's usual distance to its three nearest anions, and their means are over the cations. The mean bond length averages each kind of bond's median. The formation energy is from the elements' crystals and molecules, whose runs had their own cutoff and k-meshes, with no correction. The electrons' responses are plain r²SCAN's. The spectrum is of independent electrons on a finer mesh, with the empty bands raised by HSE06's shift. Tauc's line is fitted where α is 30,000 to 200,000 per cm, and no gap is given where it ends well below the cells' lowest transitions. The index is at 633 nm, from ε∞ in a finite field, with that spectrum's dispersion.", "check_against_measurements": {"summary": "Against measurements on dense films and bulk glasses of oxides and oxynitrides, this method's mean error, and its root-mean-square error in a change, were: density 1% low and 5% (45 cases); Young's modulus 18% low and 21% (29 cases); index 1% high and 3% (34 cases); dielectric constant κ 3% low and 37% (76 cases); Tauc gap 13% low and 23% (31 cases, and 1 with no value). Over amorphous materials of all sorts, they were 1% high and 2% for 50 bond lengths, and 1% high and 13% for 53 coordination numbers. No formation energy or thermal conductivity was compared.", "properties": {"density": {"bar": "met", "least_change_taken_as_resolved": "12%"}, "Young's modulus": {"bar": "missed, with an error in a change of 21% (23% among films), against a bar of 11% and 64% for predicting no change", "least_change_taken_as_resolved": "26%"}, "refractive index": {"bar": "missed, with an error in a change of 4.1% among films, against a bar of 3.5% and 19% for predicting no change", "least_change_taken_as_resolved": "7%"}, "dielectric constant κ": {"bar": "missed, with an error in a change of 37% (45% among films), against a bar of 15% and 90% for predicting no change", "least_change_taken_as_resolved": "57%"}, "Tauc gap": {"bar": "missed, with an error in a change of 23%, against a bar of 9% and 39% for predicting no change", "least_change_taken_as_resolved": "26%"}, "mean bond length": {"bar": "missed, with an error in a change of 2.7% among films, against a bar of 2% and 22% for predicting no change", "least_change_taken_as_resolved": "4%"}, "mean coordination number": {"bar": "missed, with an error in a change of 13% (15% among films), against a bar of 10% and 69% for predicting no change", "least_change_taken_as_resolved": "17%"}}}, "atoms_in_the_cell": {"B": 18, "O": 63, "Si": 18}, "density_g_per_cm3": 2.035, "youngs_modulus_gpa": 39.144, "mean_coordination": 3.472, "mean_bond_length_angstrom": 1.511, "formation_energy_ev_per_atom": -2.73, "static_dielectric_constant": 3.843, "refractive_index": 1.46, "tauc_gap_ev": 8.246, "bulk_modulus_gpa": 22.472, "shear_modulus_gpa": 16.18, "electronic_dielectric_constant": 2.111, "hse06_gap_between_levels_at_gamma_ev": 7.134, "failures": [], "structure_from_the_learned_potential": {"cubic_cell_side_angstrom": 11.165, "positions_angstrom": {"B": [[11.054, 2.026, 2.903], [3.828, 3.287, 7.928], [8.275, 8.516, 4.945], [3.786, 2.922, 5.547], [6.329, 1.856, 0.244], [2.533, 0.688, 10.567], [7.713, 11.134, 7.755], [4.899, 11.115, 11.142], [11.069, 8.854, 7.622], [5.523, 10.374, 8.771], [9.852, 9.001, 3.06], [0.991, 5.618, 2.675], [8.699, 1.027, 0.102], [0.868, 5.117, 5.194], [5.685, 8.545, 0.641], [6.743, 4.981, 2.69], [2.091, 2.752, 9.348], [6.419, 1.452, 3.774]], "O": [[8.118, 1.179, 8.308], [9.434, 8.385, 10.81], [0.009, 9.147, 2.779], [6.533, 10.502, 7.833], [3.098, 8.003, 6.852], [3.599, 5.0, 3.114], [0.46, 5.326, 3.904], [8.492, 10.835, 0.033], [4.97, 7.399, 0.573], [7.595, 3.886, 9.256], [8.224, 7.776, 6.076], [8.911, 9.277, 2.108], [2.532, 9.107, 2.049], [6.208, 5.256, 1.476], [3.48, 11.097, 11.125], [3.692, 5.069, 0.55], [7.171, 9.132, 4.46], [0.383, 4.047, 5.885], [2.719, 3.725, 8.636], [7.55, 5.767, 7.501], [7.711, 1.87, 3.889], [9.038, 3.779, 5.11], [1.933, 8.161, 4.425], [9.957, 2.729, 2.865], [9.254, 6.004, 9.513], [10.165, 1.865, 6.526], [9.474, 8.552, 4.289], [5.694, 2.865, 10.741], [5.494, 2.235, 3.144], [7.696, 1.902, 0.365], [5.648, 10.96, 9.963], [1.207, 0.432, 10.807], [7.942, 8.095, 8.646], [3.57, 2.506, 6.818], [3.663, 0.264, 2.691], [5.574, 0.876, 0.808], [9.656, 4.167, 7.669], [1.76, 5.931, 5.831], [6.147, 5.4, 3.851], [10.609, 8.002, 8.502], [10.701, 0.572, 8.766], [6.041, 0.281, 4.35], [9.952, 1.557, 11.083], [3.318, 2.189, 4.495], [4.854, 9.23, 3.342], [7.924, 4.306, 2.742], [4.466, 9.573, 8.451], [7.009, 8.619, 0.438], [1.163, 6.884, 2.229], [4.953, 9.713, 0.919], [3.294, 2.73, 1.822], [0.393, 9.621, 6.811], [2.909, 1.711, 9.728], [5.736, 7.622, 7.208], [5.109, 3.568, 8.276], [0.757, 2.746, 9.668], [0.903, 1.351, 2.934], [1.391, 4.576, 1.865], [4.871, 9.684, 5.847], [4.123, 6.705, 4.934], [5.663, 5.432, 10.084], [8.816, 10.644, 7.037], [4.471, 4.11, 5.404]], "Si": [[3.893, 1.814, 3.02], [8.476, 9.32, 0.564], [3.898, 9.916, 2.233], [10.102, 3.471, 6.293], [4.537, 8.706, 7.08], [4.607, 5.299, 4.33], [9.295, 7.618, 9.406], [9.617, 0.821, 7.615], [5.134, 5.793, 0.395], [1.395, 8.346, 2.912], [8.614, 3.193, 3.673], [6.014, 3.924, 9.568], [2.683, 7.225, 5.498], [0.05, 1.328, 10.11], [2.987, 4.309, 1.787], [8.529, 4.947, 8.499], [7.307, 7.353, 7.332], [5.75, 9.87, 4.523]]}}, "structure_relaxed_by_dft": {"cubic_cell_side_angstrom": 11.171, "positions_angstrom": {"B": [[11.071, 2.053, 2.845], [3.837, 3.283, 7.932], [8.282, 8.531, 4.962], [3.77, 2.915, 5.548], [6.342, 1.86, 0.261], [2.543, 0.696, 10.567], [7.719, 11.141, 7.761], [4.909, 11.128, 11.156], [11.099, 8.869, 7.629], [5.528, 10.382, 8.782], [9.861, 9.017, 3.072], [0.985, 5.613, 2.667], [8.713, 1.035, 0.122], [0.871, 5.108, 5.192], [5.693, 8.554, 0.644], [6.737, 4.969, 2.682], [2.092, 2.768, 9.347], [6.407, 1.45, 3.79]], "O": [[8.128, 1.188, 8.303], [9.436, 8.388, 10.822], [0.014, 9.173, 2.792], [6.538, 10.513, 7.841], [3.096, 7.995, 6.863], [3.568, 5.0, 3.116], [0.47, 5.286, 3.895], [8.511, 10.848, 0.045], [4.988, 7.402, 0.57], [7.608, 3.887, 9.274], [8.223, 7.783, 6.091], [8.92, 9.272, 2.113], [2.539, 9.1, 2.052], [6.217, 5.254, 1.462], [3.492, 11.118, 11.132], [3.701, 5.073, 0.548], [7.175, 9.146, 4.478], [0.383, 4.043, 5.895], [2.724, 3.738, 8.633], [7.553, 5.767, 7.513], [7.701, 1.869, 3.906], [9.051, 3.774, 5.108], [1.937, 8.177, 4.432], [9.94, 2.694, 2.861], [9.272, 6.011, 9.508], [10.175, 1.856, 6.524], [9.485, 8.58, 4.31], [5.706, 2.863, 10.755], [5.482, 2.229, 3.152], [7.712, 1.911, 0.396], [5.664, 10.958, 9.979], [1.214, 0.434, 10.804], [7.94, 8.098, 8.66], [3.57, 2.501, 6.824], [3.656, 0.259, 2.688], [5.589, 0.874, 0.82], [9.651, 4.156, 7.667], [1.758, 5.934, 5.821], [6.123, 5.374, 3.838], [10.605, 8.041, 8.508], [10.702, 0.572, 8.782], [6.026, 0.279, 4.365], [9.97, 1.562, 11.103], [3.301, 2.187, 4.49], [4.864, 9.232, 3.343], [7.921, 4.293, 2.746], [4.467, 9.583, 8.459], [7.015, 8.647, 0.439], [1.137, 6.894, 2.251], [4.952, 9.717, 0.924], [3.304, 2.733, 1.807], [0.43, 9.62, 6.811], [2.915, 1.729, 9.736], [5.735, 7.625, 7.226], [5.122, 3.551, 8.286], [0.755, 2.753, 9.67], [0.947, 1.431, 2.824], [1.387, 4.588, 1.831], [4.866, 9.679, 5.854], [4.121, 6.71, 4.925], [5.668, 5.432, 10.08], [8.833, 10.639, 7.049], [4.44, 4.111, 5.404]], "Si": [[3.878, 1.813, 3.015], [8.485, 9.332, 0.571], [3.9, 9.916, 2.24], [10.11, 3.463, 6.295], [4.532, 8.706, 7.091], [4.586, 5.294, 4.325], [9.302, 7.628, 9.413], [9.628, 0.816, 7.619], [5.142, 5.797, 0.387], [1.393, 8.357, 2.918], [8.611, 3.182, 3.676], [6.024, 3.919, 9.578], [2.684, 7.228, 5.499], [0.053, 1.334, 10.121], [2.982, 4.311, 1.775], [8.536, 4.946, 8.506], [7.308, 7.354, 7.344], [5.751, 9.874, 4.534]]}}, "run_times": ["melt and quench on the learned potential PET-MAD-S 1.6, 4 runs (96 to 99 atoms): 2,762 to 7,239 s each on 4 vCPUs (AMD EPYC, Intel Xeon).", "r²SCAN+rVV10 relaxation in VASP, 6 runs (96 to 99 atoms): 286 to 667 s each on 16 vCPUs (AMD EPYC, Intel Xeon).", "r²SCAN response to a field in VASP, 4 runs (96 to 99 atoms): 556 to 1,028 s each on 16 vCPUs (AMD EPYC, Intel Xeon).", "r²SCAN response to a field in VASP (again, by damped steps, as the Born charges had missed their sum rule), 3 runs (96 to 99 atoms): 1,152 to 1,922 s each on 16 vCPUs (AMD EPYC, Intel Xeon).", "r²SCAN+rVV10 force constants in VASP, 4 runs (96 to 99 atoms): 393 to 665 s each on 16 vCPUs (AMD EPYC, Intel Xeon).", "r²SCAN+rVV10 elastic constants in VASP, 6 runs (96 to 99 atoms): 598 to 1,175 s each on 16 vCPUs (AMD EPYC, Intel Xeon).", "HSE06 levels in VASP, 4 runs (96 to 99 atoms): 86 to 144 s each on 16 vCPUs (AMD EPYC, Intel Xeon).", "r²SCAN optical spectrum in VASP, 4 runs (96 to 99 atoms): 297 to 618 s each on 16 vCPUs (AMD EPYC, Intel Xeon).", "melt and quench on the learned potential PET-MAD-S 1.6 (with VASP's single points, to correct its pressure), 2 runs (96 atoms): 6,354 to 6,409 s each on 4 vCPUs (AMD EPYC)."]}